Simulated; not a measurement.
{"formula": "Sr2BN2Br", "space_group": "R-3m", "property": "band gap under pressure", "method": {"name": "r²SCAN, from cells of slightly less and more volume with the shape and atoms relaxed, at 0 K", "program": "dft", "known_error": "In our tests of r²SCAN on nine mostly stiff crystals without moments, the gap's dE/d ln V was on average 1.0 eV from the measured one and its dE/dP 7 meV per GPa, though a soft crystal's error per GPa can be many times that."}, "notes": ["The remaining notes are on the crystal's structure and ground state.", "The gap in r²SCAN is typically 20 to 30% too narrow, by our tests."], "values": {"gap_slope_with_pressure_meV_per_GPa": 60.1, "gap_slope_with_log_volume_eV": -2.94, "least_direct_gap_slope_with_log_volume_eV": -3.97, "hydrostatic_bulk_modulus_GPa": 49.0}, "structure": {"cell": {"a": 4.121, "c": 26.585}, "sites": [["Sr", "6c", 0, 0, 0.252], ["B", "3a", 0, 0, 0], ["N", "6c", 0, 0, 0.0505], ["Br", "3b", 0, 0, 0.5]], "relaxed_in": "r²SCAN", "starting_structure": "a calculated one from the Materials Project"}, "ground_state": {"method": "r²SCAN", "program": "dft", "energy_above_hull_meV_per_atom": 0, "band_gap_eV": 2.84, "magnetic_order": "none"}, "notes_on_the_results": {"notes": ["With 2% less and more volume (steps of 0.02 in ln V), and the shape and atoms relaxed, the pressure changes by +1.03 and −0.93 GPa, which is a bulk modulus of 49.0 GPa. Each 1% of volume changes a by 0.30% and c by 0.39%.", "The r²SCAN gap changes by +59 meV when squeezed and by −59 meV when stretched, so dE/d ln V is −2.94 eV and dE/dP is 60.1 meV per GPa.", "The least direct gap changes by +80 meV when squeezed and by −79 meV when stretched, so its dE/d ln V is −3.97 eV and its dE/dP is 81.1 meV per GPa."]}, "run_times": {"this_property": ["r²SCAN relaxation in a fixed cell, 5 runs (6 atoms, 392 k-points): from 8 s (2 steps) to 18 s (4 steps) on 4 vCPUs (AMD EPYC), summing to 62 s.", "r²SCAN single point with band energies, 3 runs (6 atoms, 100 k-points, bands at 39 k-points): 8 to 10 s each on 4 vCPUs (AMD EPYC), summing to 28 s.", "Together these used 6.0 vCPU-minutes."]}}